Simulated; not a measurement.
{"formula": "BaCuNiF7", "space_group": "C2", "property": "magnetic ground state among collinear orders", "method": {"name": "r²SCAN+U (U = 2.4 eV on Ni)", "program": "dft", "known_error": "On oxides and halides with a U in our tests, it told rightly whether a magnet has a net moment or is an antiferromagnet in 158 of 184, missed measured ordered moments by 0.3 μB on average, and gave an order to 10 of 11 that really have none. Its competing phases and elements may have used one too. Put on one zero, their energies agreed within 0.13 meV per atom in nine of ten, but about one magnetic run in fifty ended in another state."}, "notes": ["The moments are spins alone, and a site's is that within a sphere whose radius is about 0.4 of its atom's shortest bond.", "A label such as F3 counts that element's sites, in the structure's order."], "caution": "Some of these results are doubtful; see the notes after them.", "values": {"magnetic_order": "antiferromagnetic", "kind_of_order_is_decided_in_this_method": true, "net_moment_μB_per_formula_unit": 0.0, "site_moments_μB": {"Cu": [1.17, -1.17], "Ni": [1.68, -1.68], "F3": [0.03, -0.03], "F4": [0.11, -0.11], "F5": [0.1, -0.1], "F6": [0.16, -0.16], "F7": [0.08, -0.08], "F8": [0.09, -0.09]}, "list_of_orders": [{"order": "the ground state's order (spins opposed in all of the Cu–Ni pairs at 3.04 Å, all at 3.48 Å, all of the Cu–Cu pairs at 3.56 Å and all of the Ni–Ni pairs at 3.64 Å)", "energy_meV_per_magnetic_atom": -23}, {"order": "spins opposed in none of the Cu–Ni pairs at 3.04 Å, all at 3.48 Å, all of the Cu–Cu pairs at 3.56 Å and all of the Ni–Ni pairs at 3.64 Å", "energy_meV_per_magnetic_atom": -21}, {"order": "Cu opposed to Ni (spins opposed in all of the Cu–Ni pairs at 3.04 Å, all at 3.48 Å, none of the Cu–Cu pairs at 3.56 Å and none of the Ni–Ni pairs at 3.64 Å)", "energy_meV_per_magnetic_atom": -17.6}, {"order": "parallel spins", "energy_meV_per_magnetic_atom": 0}]}, "structure": {"cell": {"a": 10.702, "b": 9.785, "c": 5.472, "beta": 117.38}, "sites": [["Ba", "2a", 0, 0, 0], ["Ba", "2b", 0, 0.3637, 0.5], ["Cu", "4c", 0.1863, 0.5707, 0.1291], ["Ni", "4c", 0.1894, 0.7933, 0.6322], ["F", "2a", 0, 0.4929, 0], ["F", "2b", 0, 0.8766, 0.5], ["F", "4c", 0.1243, 0.2244, 0.2594], ["F", "4c", 0.1261, 0.6337, 0.7671], ["F", "4c", 0.1312, 0.7286, 0.2496], ["F", "4c", 0.1352, 0.1375, 0.7649], ["F", "4c", 0.2443, 0.4722, 0.469], ["F", "4c", 0.2429, 0.4056, 0.0137]], "relaxed_in": "r²SCAN+U (U = 2.4 eV on Ni)", "starting_structure": "a guess, made by putting other elements into another crystal's structure, and relaxing or resizing it with learned potentials"}, "ground_state": {"method": "r²SCAN+U", "program": "dft", "energy_above_hull_meV_per_atom": 0}, "notes_on_the_results": {"notes": ["By their coarse meshes of k-points, the list's energies can be several meV off.", "Spins are opposed in all of the Cu–Ni pairs at 3.04 Å and in all at 3.50 Å.", "This is the lowest state found from 19 collinear starts. The list's distances and energies, per Cu or Ni atom, are from rougher runs with fewer k-points, on the structure relaxed from parallel spins. With the two compared states relaxed and with the full k-points, this state lies 29 meV per Cu or Ni atom below parallel spins. The list leaves out further states, from −15.7 up.", "The crystal has moments on Cu, which has no U, and in our tests on such compounds the gap in r²SCAN+U was typically a third of HSE06's."]}}